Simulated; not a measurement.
{"material": "amorphous Ti₃₇Hf₃₂Al₃₁ oxide", "nominal_atomic_percent": {"Al": 10.9, "Hf": 11.25, "O": 64.85, "Ti": 13.01}, "how_its_cells_were_made": "The learned potential PET-MAD-S 1.6 cooled 6 melts of about 100 atoms (starting temperature 4000 to 4300 K) at 88 to 95 K/ps, with its pressure corrected to DFT's, to 45% of their starting temperature, and then to 300 K in a few ps. VASP, in r²SCAN+rVV10 without spin, then relaxed each glass's atoms and volume at 0 K. Springs kept the hot anions from pairing. So fast a quench leaves more disorder than a real glass has, and the composition may really crystallise or unmix.", "cell": "Number 2 of 6. One cell's values scatter about the glass's.", "atoms_in_the_cell": {"Al": 12, "Hf": 11, "O": 66, "Ti": 13}, "structure": {"method": "A learned potential's quench, last relaxed in r²SCAN+rVV10 by our DFT code.", "cubic_cell_side_angstrom": 10.639, "positions_angstrom": {"Al": [[3.36, 7.52, 0.53], [9.16, 1.9, 10.25], [8.73, 6.76, 9.43], [6.47, 0.87, 1.48], [5.11, 1.94, 4.03], [10.38, 4.34, 10.6], [4.97, 4.84, 2.67], [1.97, 8.83, 2.94], [7.98, 2.1, 4.19], [9.71, 9.71, 8.51], [7.15, 3.36, 1.06], [6.19, 7.03, 4.67]], "Hf": [[5.74, 6.25, 9.52], [6.18, 1.22, 6.77], [0.25, 8.02, 0.27], [2.29, 3.76, 2.75], [10.54, 4.42, 4.65], [0.21, 9.93, 5.4], [8.3, 5.96, 1.74], [4.04, 9.52, 5.59], [1.94, 8.61, 7.92], [9.67, 2.48, 7.25], [0.77, 5.7, 7.72]], "O": [[5.47, 0.81, 8.83], [5.1, 2.05, 0.72], [5.04, 0.66, 2.77], [6.24, 2.77, 5.19], [9.44, 5.87, 8.02], [2.85, 0.59, 10.27], [4.24, 3.34, 3.4], [5.45, 5.32, 7.9], [0.38, 4.01, 6.64], [3.33, 9.68, 2.02], [9.91, 6.09, 0.06], [4.88, 6.08, 3.87], [4.46, 0.86, 5.31], [3.69, 9.66, 7.71], [5.82, 9.83, 6.59], [2.33, 1.77, 2.03], [9.74, 5.48, 3.13], [1.09, 7.16, 9.16], [1.2, 10.48, 3.63], [4.73, 7.44, 5.97], [10.44, 0.93, 6.36], [7.39, 6.95, 8.17], [3.17, 8.2, 4.15], [7.33, 0.56, 4.93], [7.58, 1.69, 0.28], [6.56, 4.8, 2.01], [7.16, 9.98, 2.28], [0.61, 2.86, 3.53], [3.5, 3.26, 9.69], [3.14, 8.69, 9.9], [7.58, 7.1, 3.42], [2.06, 9.62, 6.05], [9.26, 8.43, 9.7], [1.84, 5.13, 4.16], [0.7, 8.03, 3.98], [6.89, 5.45, 5.66], [3.72, 6.17, 10.02], [9.92, 0.76, 9.13], [9.79, 6.28, 5.51], [2.12, 6.87, 6.71], [6.99, 2.29, 2.67], [5.35, 10.2, 0.56], [5.71, 8.85, 4.06], [1.22, 4.22, 1.04], [8.07, 9.92, 7.86], [5.12, 2.83, 7.53], [3.8, 4.78, 5.89], [0.62, 9.97, 1.19], [8.82, 4.02, 0.99], [9.58, 7.75, 1.89], [10.54, 1.73, 0.77], [3.58, 4.9, 1.56], [9.18, 9.13, 4.45], [9.68, 3.29, 9.28], [1.89, 7.57, 1.49], [10.55, 8.85, 7.15], [7.43, 7.92, 5.87], [6.26, 4.02, 10.12], [9.02, 3.15, 5.21], [9.34, 1.12, 3.35], [4.93, 7.59, 1.33], [7.8, 2.11, 7.47], [1.23, 4.61, 9.29], [7.41, 6.51, 10.62], [0.81, 9.62, 9.34], [5.63, 8.37, 9.08]], "Ti": [[6.84, 8.72, 7.57], [8.23, 6.34, 6.5], [4.5, 9.85, 9.37], [5.16, 9.16, 2.18], [0.29, 1.17, 2.65], [9.72, 7.39, 3.71], [5.41, 4.3, 6.4], [0.99, 0.44, 10.45], [7.47, 9.62, 4.03], [3.35, 6.48, 5.16], [2.7, 4.63, 10.45], [3.71, 0.87, 1.31], [5.2, 2.65, 9.47]]}}, "density": {"method": "The volume that VASP's r²SCAN+rVV10 gave after the learned potential's quench.", "known_error": "It was 4% from the measured density (root mean square) in 45 oxide glasses and dense films.", "g_per_cm3": 5.47}, "thermal_conductivity": {"method": "Calculated by the harmonic theory of Allen and Feldman, in r²SCAN+rVV10 without spin, by our plane-wave PAW DFT code. That relaxed the cell's atoms again at its volume, to 0.003 eV/Å, and found its force constants by perturbation theory, at 500 eV and Γ. They were interpolated to 4×4×4 wavevectors, with the long-ranged forces of the Born charges. A mode's diffusivity sums its couplings to the others by the heat flux, and we gave that sum's delta function a Gaussian's standard deviation of 1.3 meV, which is four spacings of the lower half of the modes. The modes have Bose–Einstein statistics, and the structure is frozen at every temperature. Anharmonicity, the long free paths of sound waves, any electrons' heat and a film's interfaces are left out.", "known_error": "It usually reads low, and it failed its check on films. For about 55 bulk oxide glasses at room temperature, it gave a median 0.8 of the measured value, and 0.65 to 1.1 for eight in ten. About a quarter of those were measured as diffusivities, which we multiplied by our own heat capacities. For 19 oxide and nitride films the median was 0.8 too, but that range was 0.5 to 1.6, and it predicted the changes between one laboratory's films no better than assuming none. In–Zn and In–Ga–Zn oxides read 0.45 to 0.75, and no oxide of Hf or Zr could be checked. Other temperatures are nearly unchecked, and the cold values can be much lower still, as Si₃N₄'s was at 100 K.", "at_300_k_w_per_m_k": 0.928, "along_x_y_and_z_at_300_k_w_per_m_k": [0.998, 0.874, 0.911], "by_temperature_w_per_m_k": {"100 K": 0.394, "150 K": 0.582, "200 K": 0.731, "250 K": 0.844, "300 K": 0.928, "400 K": 1.04, "500 K": 1.1, "600 K": 1.14}}, "dielectric_response": {"method": "Perturbation theory in r²SCAN+rVV10 by our DFT code, on a shifted 2×2×2 mesh, with the ions' part from the harmonic modes at Γ. One soft mode can dominate that part in a cell.", "known_error": "These weren't themselves checked against measurements. In 356 oxide cells both constants were a median 2% above those of a method in VASP, whose static constant erred by about 25% against measured oxides. That one was 1.6 to 1.8 times too high for five of nine films with much La or Zr, and only 0.4 to 0.6 of the four highest measured constants, those of Nb₂O₅, SrTa₂O₆, LaLuO₃ and a bismuth borate.", "electronic_dielectric_constant": 4.15, "static_dielectric_constant": 19.7, "mean_born_charges_e": {"Al": 3.09, "Hf": 5.07, "O": -2.32, "Ti": 4.64}}, "run_times": ["r²SCAN+rVV10 relaxation, perturbation theory with a field and Allen–Feldman sums in our DFT code (102 atoms): 597 s on 16 vCPUs (AMD EPYC)."]}